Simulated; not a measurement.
{"material": "amorphous SiO₂/largely crystalline HfO₂ with an oxide layer of 50% Ce and 50% Yb, at 3.6×10¹⁴ cations/cm²", "family": "thinner and thicker dipole layers between amorphous silica and largely crystalline hafnia", "design": {"dopant": "Ce", "codopant": "Yb", "share": 50, "cations": 4}, "added_cations_1e14_per_cm2": {"Ce": 1.81, "Yb": 1.81}, "method": "Learned potentials made this structure. NEP89 quenched the two films, and PET-MAD relaxed them, and then, with every mass set to 25 u, melted the middle of the stack at 5000 K, held it at 3200 K for 4.5 ps, cooled it to 1400 K in 9 ps and then to 100 K, and relaxed it. r²SCAN in VASP at 420 eV (PAW, Γ point, dipole correction) then relaxed it for up to 12 steps, towards 0.12 eV/Å. Atoms tagged 0 stayed where the potentials put them, and those tagged 2 moved as one body. A threshold shift is the vacuum step of a blank, which is the same stack with a layer of HfO₂, less this stack's. The learned potential is poor for open 4f shells, so it melted Lu in place of Yb, and only the DFT relaxation tells the two apart. There Yb is trivalent, with its 4f electrons held in the core, so their levels are left out of the gap. Our DFT code has no PAW file of Eu, Gd or Yb with 4f in the core, so VASP calculated these cells. The undoped ones are our DFT code's. The blank's layer has as many cations as this one. What HSE06 adds to the blank is taken from a blank with eight. No cell was tested for whether bonds still join the silica to the hafnia.", "check_against_measurements": "At this dose the method failed its check. With La, Al and Y, mean shifts from the blank were 0.165 V off, where predicting no shift gives 0.166, though the three came out in the measured order. From the stack with no layer, which wasn't the check's zero, they were 0.05 V off. The measured values were interpolated or scaled from other doses, and the other elements and quantities are unchecked at this one. No measured shift was compared for Ce. No measured shift was compared for Yb.", "limits": "There is no silicon channel, gate metal or fixed charge, and the layer was put at the interface by hand. The potentials have no explicit long-range electrostatics. PET-MAD's energies favour large dipoles more than r²SCAN's do, so it probably exaggerates differences between layers. The slab's free faces can set its gap. The melt's height is fixed by an assumed volume for each oxide, which the added thickness mostly repeats.", "note": "This is one small glass. Its step scatters from glass to glass by 0.6 to 1.2 V, depending on the layer, so only the mean of many is a prediction. A state's shares are of its weight inside VASP's PAW spheres, and another division would give other shares.", "zero_of_the_shifts": "The blank only adds HfO₂ to HfO₂, which should shift nothing, yet its vacuum step lies 0.21 ± 0.05 V from that of the stack with no layer, for an unknown cause. So the zero of these shifts is unsure by about that much, and those from the blank were mostly more negative than the measured ones.", "threshold_shift_of_all_cells_V": {"mean": -0.228, "standard_error": 0.074, "cells": 122, "mean_from_the_stack_with_no_layer": -0.015}, "r2SCAN": {"vacuum_step_hafnia_less_silica_eV": -1.507, "slab_gap_eV": 1.578, "highest_filled_state_shares": {"O": 0.93, "Si": 0.0, "Hf": 0.07, "Yb": 0.0, "Ce": 0.0}, "lowest_empty_state_shares": {"O": 0.01, "Si": 0.0, "Hf": 0.0, "Yb": 0.0, "Ce": 0.99}, "threshold_shift_V": 0.284, "largest_force_left_eV_per_angstrom": 0.084, "dopants": {"Ce": {"effective_coordination_number": 4.52, "oxygen_bond_angstrom": 2.221, "share_of_its_oxygens_on_Si": 0.36, "share_of_its_oxygens_on_Hf": 0.82}, "Yb": {"effective_coordination_number": 5.54, "oxygen_bond_angstrom": 2.236, "share_of_its_oxygens_on_Si": 0.64, "share_of_its_oxygens_on_Hf": 0.45}}, "Si_O_Si_bridges": 41, "oxygens_on_one_Si": 14, "O_O_bonds": 0}, "structure_from_the_learned_potentials": {"cell_angstrom": [10.5, 10.5, 28.0], "elements": "O O Si O Si O Si O O O O Si O Si O O Si O O O O O O Si O O O O Si O O O Si Si Si O O Si O O Si O Si O O Si Si O O Si O Si Si O Si Si O O O O O O O O O O O Si O O Si Si Hf O O Hf O Hf Hf O O O O O O Hf O Hf O O O O O Hf Hf O Hf Hf O O Hf Hf O O Hf Hf Hf O O Hf O Hf O O O O O O Hf Hf O O O Hf O Hf O O O O O O O O O O O O Hf O O O Hf Hf Yb O O Yb Ce O O O O O Ce", "tags": "11100011000100101010111111001111011110100100110001010000101110011011010122222211221222221121222212211121121121211122221212121121112111112112112111111111111", "positions_angstrom": [[6.886, 3.193, 10.565], [7.376, 6.218, 11.457], [8.335, 7.561, 11.2], [10.055, 2.446, 9.014], [4.059, 4.326, 6.064], [10.076, 6.903, 7.855], [3.17, 1.651, 15.629], [6.265, 8.581, 14.659], [9.13, 8.247, 5.977], [6.52, 6.773, 7.818], [8.006, 0.011, 5.909], [7.045, 5.544, 15.494], [5.602, 4.932, 5.998], [1.937, 6.441, 5.756], [1.256, 7.467, 9.824], [5.473, 0.71, 6.646], [4.76, 5.402, 13.303], [7.048, 4.171, 8.05], [5.456, 5.268, 9.907], [9.766, 10.467, 7.762], [9.038, 0.433, 10.286], [9.344, 8.562, 14.416], [5.378, 1.646, 12.207], [2.337, 6.719, 13.843], [4.801, 2.897, 9.096], [8.241, 7.845, 9.612], [3.003, 5.303, 5.218], [2.064, 6.485, 7.381], [10.112, 0.339, 11.538], [9.465, 0.435, 13.034], [2.044, 3.184, 9.514], [8.358, 5.992, 14.561], [3.913, 1.186, 6.49], [5.786, 6.46, 10.932], [6.071, 3.871, 9.338], [6.658, 0.882, 14.185], [3.18, 5.318, 13.662], [9.46, 9.825, 6.272], [4.863, 6.632, 12.222], [7.665, 1.368, 8.103], [1.809, 9.397, 6.013], [5.711, 7.844, 10.077], [6.841, 5.403, 6.995], [6.835, 9.361, 8.022], [7.8, 8.788, 12.036], [0.575, 2.846, 10.246], [6.793, 7.977, 8.877], [0.389, 10.054, 5.488], [3.007, 0.001, 5.78], [5.119, 1.071, 13.713], [3.948, 2.685, 5.771], [3.289, 2.975, 8.505], [1.074, 7.456, 8.216], [0.328, 6.162, 5.451], [9.141, 1.09, 8.778], [9.542, 6.713, 6.329], [1.73, 1.607, 14.882], [3.537, 4.511, 7.544], [0.997, 6.128, 14.579], [4.374, 2.186, 14.683], [10.456, 4.032, 11.126], [3.166, 1.264, 7.936], [1.465, 8.93, 7.576], [0.712, 1.506, 11.197], [9.823, 6.991, 11.625], [2.218, 7.992, 5.251], [0.396, 9.391, 11.433], [6.279, 2.997, 12.068], [8.254, 5.712, 6.215], [1.818, 7.362, 12.432], [6.946, 0.243, 7.152], [0.75, 7.829, 11.32], [9.913, 8.86, 22.345], [2.909, 2.363, 20.776], [8.158, 4.767, 22.772], [8.161, 0.953, 21.257], [9.907, 2.365, 20.773], [4.66, 0.953, 21.26], [2.964, 3.596, 18.632], [8.094, 1.195, 19.156], [2.909, 7.61, 20.76], [1.161, 10.005, 22.777], [1.386, 1.12, 19.052], [8.164, 10.009, 22.778], [9.911, 5.083, 20.957], [6.411, 8.862, 22.349], [6.409, 10.337, 20.968], [1.162, 6.198, 21.24], [2.881, 2.709, 16.843], [7.56, 3.233, 13.031], [4.657, 10.008, 22.782], [10.015, 5.104, 16.5], [9.916, 7.611, 20.757], [2.911, 3.616, 22.358], [6.41, 3.619, 22.353], [8.158, 2.323, 22.729], [2.949, 10.369, 18.409], [9.909, 3.617, 22.355], [9.912, 10.337, 20.961], [5.186, 4.133, 12.424], [4.545, 8.969, 15.546], [9.963, 7.042, 15.517], [4.662, 2.321, 22.733], [4.477, 0.786, 19.165], [6.573, 7.466, 18.493], [1.161, 0.952, 21.255], [6.703, 2.853, 18.628], [0.941, 6.361, 19.205], [1.16, 7.562, 22.716], [10.087, 8.641, 18.874], [1.161, 4.761, 22.773], [9.809, 5.287, 18.463], [3.426, 0.242, 16.41], [6.846, 6.526, 16.765], [6.411, 5.084, 20.952], [8.163, 7.568, 22.711], [6.406, 2.364, 20.773], [2.912, 5.081, 20.959], [10.029, 1.977, 18.517], [8.161, 6.202, 21.238], [6.694, 1.644, 17.08], [4.662, 4.765, 22.774], [8.101, 6.197, 19.191], [2.91, 8.859, 22.348], [8.013, 8.907, 18.943], [7.712, 9.589, 13.853], [1.156, 2.318, 22.73], [4.755, 6.667, 19.145], [8.583, 3.621, 18.606], [5.699, 5.625, 14.564], [6.413, 7.614, 20.759], [3.273, 7.696, 14.699], [0.735, 3.672, 18.494], [4.914, 3.681, 18.77], [9.712, 7.313, 17.493], [0.859, 8.666, 15.923], [4.664, 7.568, 22.711], [2.799, 5.316, 17.726], [7.622, 10.397, 17.536], [2.91, 10.336, 20.964], [8.42, 0.086, 15.668], [9.957, 2.153, 16.484], [4.661, 6.2, 21.238], [2.847, 7.114, 18.598], [9.13, 4.678, 12.607], [1.581, 8.91, 18.945], [9.918, 3.522, 14.189], [8.054, 2.379, 15.113], [0.12, 10.378, 15.323], [7.203, 4.036, 16.034], [9.849, 10.373, 17.809], [4.263, 10.249, 13.961], [3.58, 8.53, 17.452], [6.073, 9.132, 17.278], [0.867, 3.738, 15.619]]}, "structure_after_r2SCAN": {"cell_angstrom": [10.5, 10.5, 28.0], "elements": "O O Si O Si O Si O O O O Si O Si O O Si O O O O O O Si O O O O Si O O O Si Si Si O O Si O O Si O Si O O Si Si O O Si O Si Si O Si Si O O O O O O O O O O O Si O O Si Si Hf O O Hf O Hf Hf O O O O O O Hf O Hf O O O O O Hf Hf O Hf Hf O O Hf Hf O O Hf Hf Hf O O Hf O Hf O O O O O O Hf Hf O O O Hf O Hf O O O O O O O O O O O O Hf O O O Hf Hf Yb O O Yb Ce O O O O O Ce", "tags": "11100011000100101010111111001111011110100100110001010000101110011011010122222211221222221121222212211121121121211122221212121121112111112112112111111111111", "positions_angstrom": [[6.969, 3.168, 10.51], [7.457, 6.188, 11.418], [8.41, 7.531, 11.145], [10.055, 2.446, 9.014], [4.059, 4.326, 6.064], [10.076, 6.903, 7.855], [3.347, 1.602, 15.503], [6.404, 8.453, 14.567], [9.13, 8.247, 5.977], [6.52, 6.773, 7.818], [8.006, 0.011, 5.909], [7.21, 5.429, 15.428], [5.602, 4.932, 5.998], [1.937, 6.441, 5.756], [1.306, 7.456, 9.806], [5.473, 0.71, 6.646], [4.87, 5.283, 13.294], [7.048, 4.171, 8.05], [5.486, 5.238, 9.925], [9.766, 10.467, 7.762], [9.082, 0.406, 10.28], [9.442, 8.467, 14.336], [5.521, 1.532, 12.073], [2.462, 6.649, 13.758], [4.818, 2.887, 9.09], [8.266, 7.826, 9.568], [3.003, 5.303, 5.218], [2.064, 6.485, 7.381], [10.187, 0.319, 11.499], [9.564, 0.399, 13.012], [2.066, 3.184, 9.49], [8.486, 5.858, 14.438], [3.913, 1.186, 6.49], [5.85, 6.428, 10.933], [6.093, 3.85, 9.329], [6.777, 0.775, 14.086], [3.276, 5.22, 13.616], [9.46, 9.825, 6.272], [4.983, 6.554, 12.266], [7.665, 1.368, 8.103], [1.809, 9.397, 6.013], [5.737, 7.819, 10.096], [6.841, 5.403, 6.995], [6.835, 9.361, 8.022], [7.885, 8.767, 11.975], [0.612, 2.846, 10.212], [6.793, 7.977, 8.877], [0.389, 10.054, 5.488], [3.007, 0.001, 5.78], [5.248, 0.952, 13.57], [3.948, 2.685, 5.771], [3.31, 2.973, 8.489], [1.074, 7.456, 8.216], [0.328, 6.162, 5.451], [9.141, 1.09, 8.778], [9.542, 6.713, 6.329], [1.904, 1.528, 14.756], [3.537, 4.511, 7.544], [1.09, 6.051, 14.423], [4.533, 2.094, 14.521], [10.522, 4.054, 11.077], [3.166, 1.264, 7.936], [1.465, 8.93, 7.576], [0.758, 1.509, 11.169], [9.899, 6.987, 11.59], [2.218, 7.992, 5.251], [0.495, 9.384, 11.428], [6.375, 2.919, 12.002], [8.254, 5.712, 6.215], [1.942, 7.34, 12.371], [6.946, 0.243, 7.152], [0.833, 7.816, 11.303], [10.221, 8.833, 22.152], [3.217, 2.335, 20.583], [8.466, 4.739, 22.578], [8.47, 0.925, 21.063], [10.215, 2.338, 20.58], [4.968, 0.925, 21.066], [3.252, 3.584, 18.444], [8.39, 1.172, 18.976], [3.218, 7.583, 20.566], [1.469, 9.977, 22.584], [1.668, 1.078, 18.876], [8.472, 9.982, 22.584], [10.219, 5.056, 20.764], [6.72, 8.834, 22.156], [6.718, 10.31, 20.774], [1.471, 6.171, 21.046], [3.083, 2.715, 16.657], [7.64, 3.164, 12.984], [4.966, 9.981, 22.589], [10.198, 5.045, 16.36], [10.224, 7.584, 20.564], [3.22, 3.589, 22.164], [6.718, 3.592, 22.159], [8.467, 2.296, 22.535], [3.232, 10.32, 18.293], [10.217, 3.59, 22.162], [10.22, 10.31, 20.768], [5.259, 4.02, 12.39], [4.701, 8.888, 15.414], [10.098, 6.951, 15.403], [4.97, 2.294, 22.54], [4.782, 0.729, 18.993], [6.862, 7.443, 18.354], [1.469, 0.924, 21.062], [7.0, 2.85, 18.406], [1.267, 6.284, 19.034], [1.469, 7.535, 22.522], [10.368, 8.637, 18.715], [1.469, 4.733, 22.58], [10.106, 5.246, 18.324], [3.627, 0.206, 16.292], [7.121, 6.486, 16.642], [6.719, 5.057, 20.758], [8.472, 7.541, 22.517], [6.714, 2.336, 20.579], [3.221, 5.054, 20.766], [10.31, 1.947, 18.348], [8.47, 6.174, 21.044], [6.952, 1.572, 16.929], [4.97, 4.738, 22.58], [8.407, 6.172, 19.022], [3.219, 8.832, 22.154], [8.318, 8.868, 18.789], [7.825, 9.503, 13.796], [1.465, 2.29, 22.536], [5.048, 6.641, 18.972], [8.888, 3.59, 18.478], [5.815, 5.455, 14.564], [6.721, 7.586, 20.565], [3.431, 7.593, 14.62], [1.015, 3.629, 18.288], [5.193, 3.622, 18.585], [10.022, 7.276, 17.365], [1.051, 8.557, 15.669], [4.973, 7.54, 22.517], [3.116, 5.295, 17.553], [7.869, 10.347, 17.417], [3.219, 10.308, 20.77], [8.596, 0.023, 15.537], [10.151, 2.112, 16.328], [4.97, 6.172, 21.045], [3.139, 7.068, 18.437], [9.169, 4.651, 12.534], [1.855, 8.856, 18.782], [10.033, 3.451, 14.048], [8.2, 2.282, 15.003], [0.288, 10.299, 15.147], [7.392, 3.941, 16.042], [10.126, 10.335, 17.614], [4.394, 10.13, 13.822], [3.846, 8.503, 17.311], [6.341, 9.081, 17.168], [1.026, 3.663, 15.424]]}, "run_times": ["melt and quench of 2 cells with the learned potential PET-MAD, 64 runs (155 atoms): 1,972 to 4,486 s each on 4 vCPUs (AMD EPYC, Intel Xeon).", "r²SCAN relaxation in VASP, 128 runs (155 atoms): 1,279 to 12,850 s each on 16 vCPUs (AMD EPYC, Intel Xeon).", "HSE06 single point in VASP, 4 runs (155 atoms): 1,274 to 2,523 s each on 16 vCPUs (AMD EPYC, Intel Xeon)."]}